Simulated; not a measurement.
{"formula": "CdS0.886Se0.114", "space_group": "P6_3mc", "property": "random alloy", "of": {"alloy": "CdS1-xSex", "x": 0.114}, "method": {"name": "r²SCAN+rVV10 on a special quasirandom cell of 88 atoms, at 0 K and without the entropy of mixing; the gap is HSE06's without spin–orbit coupling, self-consistent on one k-point, plus what a dense mesh adds in the end members, and with degenerate band edges averaged", "program": "The DFT code, and icet 4.0 for the arrangement", "known_error": "In our tests on 14 alloys of tetrahedral semiconductors, the gap (with spin–orbit coupling, where that was calculated) was on average 0.2 eV narrower than the measured one (mostly at low temperature); outside the nitrides the bowing was on average 0.1 eV off, and usually too small; and six alloys' interaction parameters lay on average 0.03 eV from those fitted to phase diagrams, usually above."}, "notes": ["The distances are means over each shared site's 4 nearest atoms.", "The formation energy is relative to hcp Cd, orthorhombic S₈ and trigonal Se.", "Our list of phases has no other structure of this formula, so none was compared."], "values": {"band_gap_eV": 2.13, "band_gap_with_spin_orbit_eV": 2.09, "gap_type": "direct", "valence_top_at": "Γ", "conduction_bottom_at": "Γ", "bowing_at_this_x_eV": 0.26, "bowing_with_spin_orbit_eV": 0.48, "end_members_gaps_in_this_structure_eV": {"CdS": 2.23, "CdSe": 1.58}, "mixing_energy_meV_per_atom": 1.6, "interaction_parameter_eV_per_shared_site": 0.032, "formation_energy_eV_per_atom": -0.777, "density_g_per_cm3": 4.9, "volume_Å3_per_atom": 25.4, "volume_above_vegards_law_percent": 0.0, "mean_nearest_neighbour_distances_Å": {"Cd–S": 2.54, "Cd–Se": 2.63}}, "structure": {"cell": {"a": 4.162, "c": 6.772}, "sites": [["Cd", "2b", "1/3", "2/3", 0], [{"S": 0.886, "Se": 0.114}, "2b", "1/3", "2/3", 0.3766]], "relaxed_in": "r²SCAN+rVV10", "starting_structure": "one between the relaxed CdS and CdSe, both begun in the structure of CdS, which is a measured one from the Crystallography Open Database"}, "ground_state": {"method": "r²SCAN+rVV10", "program": "dft", "energy_above_hull_meV_per_atom": 2}, "notes_on_the_results": {"notes": ["The gap with spin–orbit coupling is HSE06's, less the 0.04 eV that the coupling takes from r²SCAN+rVV10's gap in this cell.", "The structure is the supercell's average, in CdS's symmetry, and the atoms lie up to 0.12 Å from its sites. A learned potential took the relaxation's first steps, and DFT finished it."]}, "run_times": {"this_property": ["r²SCAN+rVV10 single point, 6 runs (4 atoms): from 6 s (486 k-points) to 24 s (176 k-points) on 4 vCPUs, summing to 82 s.", "r²SCAN+rVV10 relaxation, 2 runs (4 atoms, 4 steps): 13 s (108 k-points) and 16 s (144 k-points) on 4 vCPUs.", "r²SCAN+rVV10 relaxation (88 atoms, 2×2×2 k-mesh, 4 steps): 13 min on 16 vCPUs (AMD EPYC).", "r²SCAN+rVV10 single point with band energies, 6 runs (4 atoms): from 4 s (108 k-points, bands at 3 k-points) to 14 s (22 k-points, bands at 1 k-point) on 4 vCPUs, summing to 53 s.", "r²SCAN+rVV10 single point with band energies (88 atoms, 1 k-point, bands at 1 k-point): 73 s on 16 vCPUs (AMD EPYC).", "The learned potential PET-MAD, first guess at the structure, which DFT may not use (4 atoms): 13 s on 4 vCPUs (AMD EPYC).", "The learned potential PET-MAD, relaxations of the shaken end members, with the choice of their supercell (88 atoms): 45 s on 4 vCPUs (AMD EPYC).", "HSE06 single point with band energies, 4 runs (4 atoms, bands at 1 k-point): from 12 s (144 k-points) to 32 s (22 k-points) on 16 vCPUs (AMD EPYC), summing to 75 s.", "icet and the learned potential PET-MAD, search for a special quasirandom structure, and its relaxation to start DFT from (88 atoms): 31 s on 4 vCPUs (AMD EPYC).", "r²SCAN+rVV10+SOC single point with band energies, 2 runs (4 atoms, 22 k-points, bands at 1 k-point): 29 to 38 s each on 4 vCPUs (Intel Xeon).", "r²SCAN+rVV10+SOC single point with band energies (88 atoms, 1 k-point, bands at 1 k-point): 41 min on 16 vCPUs (AMD EPYC).", "HSE06 single point with unfolded bands (88 atoms, 1 k-point, bands at 1 k-point): 7.5 min on 32 vCPUs (AMD EPYC).", "Together these used 19 vCPU-hours.", "Its runs, timed or not, include those on its pure end members."]}}